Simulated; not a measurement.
{"fragment": "Ru(acac)2(CO)2", "formula": "RuC12H14O6", "covered_by": "H*, 18 in the cell, or 11.2 a nm²", "abbreviations": {"acac": "acetylacetonate, C5H7O2"}, "face": "RuAl(100)", "about": "Part of a network of reactions for the thermal atomic layer deposition of RuAl on itself. The slab was cut from the crystal at rev-vdW-DF2's lattice (a = 2.993 Å), and is 8.8 Å thick, with its lowest 57% of atoms held and Al outermost. In rev-vdW-DF2 it had the lowest surface energy of 8 endings of 5 low-index faces that aren't polar, each in its smallest cell, at chemical potentials midway between those of the film's equilibria with its two neighbouring solids. In rev-vdW-DF2's tests of this slab with Cl, CO and an adatom, a finer k-mesh than the energies' moved an energy of adsorption by up to 0.02 eV (0.9%), a wider cell (where the site was the same) by 0.02 eV (0.9%), and more held layers by 0.02 eV (1.2%), where the percentages are of those energies' mean size.", "method": "Plane-wave PAW DFT in our DFT code. rev-vdW-DF2 made the structures and vibrations, from starts that learned potentials proposed, and r²SCAN+rVV10, optB88-vdW and RPBE are single points on those structures. optB88-vdW is close kin to rev-vdW-DF2, so their agreement shows little. RPBE has no dispersion, so it binds large fragments too weakly, to the slab and to each other. A star marks what is adsorbed. Energies are electronic, with no zero-point energy unless they say so. PET-MAD ran with D3 dispersion. The slab is Al72Ru54, with its lowest 72 atoms held, in a cell of 1.61 nm² by 27.5 Å, with a dipole correction. Its k-mesh is 2×2 shifted for structures and 3×3 for energies, which are extrapolated from a Gaussian smearing of 0.2 eV. Each energy had a search for lower electronic states. rev-vdW-DF2's also tested for a magnet, and the other methods have spin only where it found one. In a bond or a structure the slab's atoms are marked (s) and the layer's (l), and z is from the slab's highest atom under the layer alone. Atoms count as bonded within 1.22 times the sum of their covalent radii plus 0.1 Å, and hollows of different stacking aren't told apart. Wavenumbers are with the slab held still, so by the reduced mass the stretch of a bond to one of its atoms is too low, by up to about half where that atom is much the lighter. The layer is held still too, so the stretch of a heavy atom's bond to one of its light atoms can be several times too low. The layer's copies are spectators, and whatever the equation names is added to them. Every structure has that same count, which stay whole on the slab but are arranged anew, and its energy is taken against the layer alone, as its own search arranged it, which needn't be the lowest way. What is added can squeeze the spectators into the rest of a small cell, which can cost more than on a wide face at this coverage. Only a metal atom that is added, bare or in a complex, may bond to spectators, and not if one of its ligands is their like. Any other bond to one counts as another species, and so as another step. Whether such a layer would form, or last at a process's temperature, isn't tested here.", "the_layer_alone_in_rev-vdW-DF2": {"copies_by_their_bonds": {"H to 1 Ru": 10, "H to 1 Al": 8}}, "known_errors": ["Against 9 binding energies of H, O and small molecules on Ru, Rh and Ir, derived from measurements, the mean absolute error was 0.33 eV (29% of the mean size) in rev-vdW-DF2, 0.49 (43%) in r²SCAN+rVV10, 0.33 (29%) in optB88-vdW and 0.29 (25%) in RPBE. In rev-vdW-DF2, all of them were too strong. RPBE's error is mostly that of NH₃ and two alkanes, which it binds too weakly or not at all. In rev-vdW-DF2, 7 differences between them of over 0.2 eV (0.61 on average) were 25% off, and 100% had the right sign. So rev-vdW-DF2 missed our pass mark (0.2 eV and 25%, with differences under 50% off and 85% right in sign). Trends between faces are barely tested. No measured case had a halogen, a precursor or a large ligand, or was on Mo or a compound.", "In all 26 whole reactions that were checked against tabulated enthalpies (of metal halides, carbonyls and RuO₄), all four methods put the way from the gaseous precursor to the film too far uphill, by a mean 1.6 to 1.9 eV a molecule (47% to 57% of the mean size). Their spread doesn't show this error, and how it's shared among the steps is unknown.", "That check is of clean faces. Among spectators only two values were checked, water's binding among O on Ru and CO's barrier to burning among O on Rh (with 0.44 of a layer, against the measured 0.5), and the mean absolute error was 0.18 eV (20% of the mean size) in rev-vdW-DF2, 0.33 (37%) in r²SCAN+rVV10, 0.18 (21%) in optB88-vdW and 0.27 (30%) in RPBE. These are too few for a pass.", "A lower arrangement may exist. A fragment that is no step's reactant has seldom had such a start.", "Of 161 random states and tops on covered faces, a search twice as long from another seed found one lower by over 0.1 eV for 29 (18%), by 1.12 eV at most, and only a higher one for 25. It found one for 1 of the 2 that had none.", "In 14 random cases with no spin in the narrower cells, VASP's r²SCAN+rVV10 gave the saddles' heights over their two ends within 0.008 eV of this program's on average (1.0% of their mean size), and 0.04 eV at worst."], "search": "The learned potential PET-MAD relaxed 56 starts, and then 48 changes to the lowest. The starts brought the free molecule down onto the layer or into a hole in it, or took its poses from the clean face, so a lower form may lie behind a barrier. One more had DFT's state on the clean face, held while the spectators settled. Some were set aside, as it bonded to a spectator (1 start); it broke up (1 start). Another learned potential relaxed the lowest again. DFT relaxed 5 of the proposed structures.", "reaction": "Ru(acac)2(CO)2(g) → Ru(acac)2(CO)2*", "its_energy_eV": {"covered": {"rev-vdW-DF2": -5.19, "r²SCAN+rVV10": -5.49, "optB88-vdW": -5.46, "RPBE": -2.24, "range": "3.25 eV, 71% of their mean size (0.30 eV without RPBE)", "signs": "agree"}, "clean": {"rev-vdW-DF2": -4.51, "r²SCAN+rVV10": -4.46, "optB88-vdW": -4.86, "RPBE": -2.2}}, "rise_from_the_clean_face_eV": {"rev-vdW-DF2": -0.68, "r²SCAN+rVV10": -1.03, "optB88-vdW": -0.6, "RPBE": -0.04, "range": "0.99 eV, 169% of their mean size (0.43 eV without RPBE)", "signs": "agree"}, "in_rev-vdW-DF2": {"bonded": "O to 1 Al (×5); C to 1 Al", "bonded_on_the_clean_face": "O to 1 Al (×4); C to 1 Al", "bonds_to_the_slab_Å": {"O7–Al(s)": [1.81], "O15–Al(s)": [1.78], "O21–Al(s)": [1.8], "C24–Al(s)": [2.08], "O29–Al(s)": [1.8], "O31–Al(s)": [2.1]}, "own_bonds_Å": {"Ru1–C6": 2.05, "C2–C6": 1.5, "Ru1–O7": 2.16, "C6–O7": 1.38, "Ru1–C8": 2.36, "C6–C8": 1.46, "C8–C10": 1.41, "C10–C11": 1.5, "C10–O15": 1.29, "C16–C20": 1.51, "C20–O21": 1.34, "C20–C22": 1.39, "C22–C24": 1.49, "C24–C25": 1.52, "Ru1–O29": 2.31, "C24–O29": 1.46, "Ru1–C30": 1.81, "C30–O31": 1.2, "Ru1–C32": 1.86, "C32–O33": 1.16}, "bader_charge_e": -3.36, "bader_charges_e": {"Ru1": 0.9, "C2": 0.05, "C6": 0.44, "O7": -1.31, "C8": -0.14, "C10": 0.76, "C11": 0.01, "O15": -1.36, "C16": 0.01, "C20": 0.55, "O21": -1.34, "C22": -0.23, "C24": -0.08, "C25": 0.02, "O29": -1.27, "C30": 0.79, "O31": -1.28, "C32": 0.9, "O33": -1.11}, "work_function_eV": {"the_layer_alone": 5.0, "with_it": 4.47}, "to_the_nearest_spectators_Å": ["H17–H(l) 2.20", "O15–H(l) 2.46", "H12–H(l) 2.56"], "structure_Å": "Ru1 0.00 0.00 2.95; C2 -1.90 2.55 3.56; H3 -2.89 2.93 3.25; H4 -1.87 2.54 4.66; H5 -1.12 3.23 3.19; C6 -1.68 1.17 3.02; O7 -1.40 1.04 1.68; C8 -2.27 -0.05 3.58; H9 -2.29 -0.11 4.67; C10 -3.06 -1.01 2.90; C11 -3.54 -2.22 3.63; H12 -4.65 -2.21 3.65; H13 -3.15 -2.28 4.65; H14 -3.26 -3.12 3.06; O15 -3.45 -0.88 1.68; C16 -0.92 -5.44 2.89; H17 -1.72 -5.95 2.33; H18 -1.39 -5.08 3.82; H19 -0.12 -6.15 3.16; C20 -0.39 -4.26 2.13; O21 -1.32 -3.44 1.64; C22 0.98 -4.03 2.06; H23 1.60 -4.80 2.54; C24 1.71 -2.78 1.70; C25 2.78 -2.46 2.75; H26 3.48 -3.30 2.86; H27 2.33 -2.25 3.73; H28 3.36 -1.57 2.45; O29 0.81 -1.64 1.54; C30 1.51 0.87 2.44; O31 2.50 1.27 1.90; C32 0.67 -0.37 4.64; O33 1.05 -0.54 5.72; Al(s) -1.57 1.18 -0.12; Al(s) -3.65 -0.92 -0.09; Al(s) -1.50 -3.16 -0.13; Al(s) 2.56 -3.04 -0.18; Al(s) 0.62 -1.06 -0.16; Al(s) 2.61 1.08 -0.19; H(l) -3.67 -5.28 1.54; H(l) -1.49 -1.09 0.23; H(l) -5.87 -3.05 1.57"}, "run_times": ["a search for a fragment's layers with the learned potential PET-MAD (164 atoms): 2,407 s on 16 vCPUs (Intel Xeon).", "anneals by molecular dynamics, and relaxations with a learned potential, and not DFT (144 atoms): 67 s on one shared H100.", "relaxations with a learned potential, and not DFT, 2 runs (144 to 177 atoms): 1 to 2 s each on one shared H100.", "rev-vdW-DF2 relaxation of a slab in our DFT code, 9 runs (144 to 177 atoms): 61 to 1,383 s each on 16 vCPUs (AMD EPYC, Intel Xeon).", "rev-vdW-DF2 single point on a slab in our DFT code, with a search for lower electronic states, 4 runs (144 to 177 atoms): 34 to 515 s each on 16 vCPUs (AMD EPYC, Intel Xeon).", "a search for a fragment's poses with the learned potential PET-MAD (159 atoms): 1,944 s on 16 vCPUs (AMD EPYC).", "a search for a fragment's poses among spectators with the learned potential PET-MAD (177 atoms): 1,093 s on 16 vCPUs (AMD EPYC).", "a search for spectators' places around a held fragment with the learned potential PET-MAD (177 atoms): 132 s on 16 vCPUs (AMD EPYC).", "r²SCAN+rVV10 single point on a slab in our DFT code, with a search for lower electronic states, 2 runs (144 to 177 atoms): 307 to 401 s each on 16 vCPUs (Intel Xeon).", "optB88-vdW single point on a slab in our DFT code, with a search for lower electronic states, 2 runs (144 to 177 atoms): 116 to 129 s each on 16 vCPUs (AMD EPYC, Intel Xeon).", "RPBE single point on a slab in our DFT code, with a search for lower electronic states, 2 runs (144 to 177 atoms): 68 to 106 s each on 16 vCPUs (AMD EPYC, Intel Xeon).", "rev-vdW-DF2 force constants of an adsorbate by finite differences in our DFT code, 6 runs (177 atoms): 808 to 1,579 s each on 16 vCPUs (AMD EPYC, Intel Xeon)."]}